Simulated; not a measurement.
{"material": "amorphous Si₁₈Se₈₂", "family": "selector and phase-change alloys", "design": {"base": "Se", "second": "Si", "second_percent": 18, "third": null, "third_percent": 0, "fourth": null, "fourth_percent": 0}, "nominal_atomic_percent": {"Se": 82.0, "Si": 18.0}, "method": "One cell of this glass, which learned potentials quenched from the melt and DFT then relaxed. One cell's values scatter about the glass's. The melts were cooled under a load, which was chosen to bring six trial glasses near their measured densities. So fast a quench leaves more disorder than a real glass has, and the composition may really crystallise or unmix. VASP then calculated the cells in r²SCAN+rVV10 at one k-point, without spin. A cell counts as relaxed if no force is over 0.15 eV/Å. A learned potential proposes how the ions follow a strain or a field, and directions in which it slides are pinned. That can leave one cell's modulus a fifth too high. The moduli are Voigt's averages, an upper bound. Neighbours are counted within 0.4 Å of the sum of their covalent radii but not across four-membered rings, and their means are over the atoms. The mean bond length averages each kind of bond's median. The formation energy is from the elements' crystals and molecules, whose runs had their own cutoff and k-meshes, with no correction. The electrons' responses are plain r²SCAN's. The spectrum is of independent electrons on a finer mesh, with the empty bands raised by HSE06's shift. Tauc's line is fitted where α is 100,000 to 400,000 per cm. The index is at 1550 nm, from that spectrum alone. The index leaves out the defects' absorption, below the Tauc gap or under 0.25 eV in r²SCAN. A nearly gapless cell's index can be a fifth from the others'.", "check_against_measurements": {"summary": "Against measurements on chalcogenide films and glasses, this method's mean error, and its root-mean-square error in a change, were: density 3% low and 4% (32 cases, and 1 with no value); Young's modulus 14% low and 20% (32 cases); index 7% high and 11% (18 cases); dielectric constant κ 4% high and 24% (8 cases, and 2 with no value); Tauc gap 22% low and 29% (27 cases). Over amorphous materials of all sorts, they were 1% high and 2% for 50 bond lengths, and 1% high and 13% for 53 coordination numbers. Between like materials the Tauc gap did no better than predicting no change. There were too few cases to judge dielectric constant κ. No formation energy or thermal conductivity was compared.", "properties": {"density": {"bar": "met", "least_change_taken_as_resolved": "10%"}, "Young's modulus": {"bar": "missed, with an error in a change of 20%, against a bar of 13% and 44% for predicting no change", "least_change_taken_as_resolved": "22%"}, "refractive index": {"bar": "missed, with an error in a change of 11%, against a bar of 3.5% and 22% for predicting no change", "least_change_taken_as_resolved": "13%"}, "mean bond length": {"bar": "missed, with an error in a change of 2.7% among films, against a bar of 2% and 22% for predicting no change", "least_change_taken_as_resolved": "4%"}, "mean coordination number": {"bar": "missed, with an error in a change of 13% (15% among films), against a bar of 10% and 69% for predicting no change", "least_change_taken_as_resolved": "17%"}}, "failed": {"Tauc gap, between like materials": "an error in a change of 29%, against a bar of 9% and 24% for predicting no change"}}, "atoms_in_the_cell": {"Se": 82, "Si": 18}, "density_g_per_cm3": 3.718, "youngs_modulus_gpa": 11.123, "mean_coordination": 2.36, "mean_bond_length_angstrom": 2.315, "formation_energy_ev_per_atom": -0.185, "static_dielectric_constant": 6.287, "refractive_index": 2.279, "tauc_gap_ev": 1.765, "bulk_modulus_gpa": 9.031, "shear_modulus_gpa": 4.296, "electronic_dielectric_constant": 5.284, "hse06_gap_between_levels_at_gamma_ev": 2.139, "failures": [], "structure_from_the_learned_potential": {"cubic_cell_side_angstrom": 14.458, "positions_angstrom": {"Se": [[1.474, 0.351, 14.371], [13.521, 8.393, 4.145], [8.122, 6.663, 7.926], [6.981, 13.595, 13.467], [6.728, 8.935, 13.933], [3.466, 9.519, 8.647], [4.196, 2.186, 5.229], [10.403, 2.665, 11.169], [5.718, 8.681, 8.61], [14.418, 9.822, 7.918], [14.144, 2.84, 11.459], [10.236, 7.45, 8.554], [4.429, 5.811, 9.825], [1.138, 14.006, 12.181], [3.697, 11.682, 9.431], [3.66, 11.47, 11.76], [8.521, 5.651, 11.384], [10.9, 10.853, 8.301], [5.619, 10.038, 5.347], [13.228, 7.866, 0.339], [12.027, 12.782, 13.565], [1.025, 5.085, 13.713], [7.329, 0.875, 3.915], [10.173, 9.677, 12.362], [11.722, 3.927, 0.174], [13.885, 1.485, 0.176], [9.513, 14.042, 1.571], [13.517, 13.37, 8.611], [13.406, 5.794, 7.774], [12.344, 1.381, 11.239], [4.514, 9.608, 2.095], [10.557, 0.092, 14.035], [9.158, 12.81, 5.798], [10.059, 9.313, 5.33], [0.748, 2.647, 9.331], [1.869, 7.156, 2.306], [13.298, 9.1, 9.905], [0.24, 1.725, 5.535], [11.724, 10.681, 2.148], [7.16, 10.807, 3.784], [11.092, 11.718, 11.717], [3.977, 7.271, 5.38], [10.065, 6.145, 2.262], [4.504, 4.962, 0.754], [7.875, 12.471, 0.87], [5.564, 6.235, 3.984], [2.262, 13.533, 4.457], [4.791, 14.133, 14.059], [10.844, 1.461, 4.841], [8.761, 5.485, 5.915], [12.225, 6.306, 11.502], [8.149, 3.209, 0.76], [9.876, 3.291, 3.622], [12.984, 0.907, 2.282], [2.103, 5.866, 5.383], [13.473, 4.634, 3.49], [0.894, 10.791, 1.849], [7.805, 9.655, 12.014], [4.959, 1.397, 1.194], [8.651, 9.05, 3.457], [1.3, 6.329, 10.276], [3.53, 2.907, 12.427], [1.878, 2.52, 2.53], [8.299, 1.649, 7.515], [5.316, 10.762, 0.223], [2.293, 8.602, 13.61], [1.385, 11.702, 12.319], [12.932, 11.976, 5.262], [4.429, 13.333, 3.52], [4.732, 2.325, 8.844], [6.689, 4.661, 5.322], [9.131, 6.625, 13.442], [7.084, 3.051, 13.081], [6.046, 4.247, 9.158], [6.753, 10.359, 7.437], [5.539, 13.489, 6.927], [4.614, 6.478, 12.061], [5.833, 0.773, 10.219], [10.584, 3.814, 9.109], [11.534, 0.122, 8.04], [8.301, 12.904, 9.466], [2.545, 4.427, 7.203]], "Si": [[10.449, 5.833, 10.16], [5.427, 0.274, 5.027], [13.576, 9.353, 2.069], [0.836, 4.818, 8.644], [2.405, 9.164, 1.359], [9.981, 12.88, 7.916], [5.073, 3.05, 14.1], [6.988, 0.001, 8.419], [11.515, 4.353, 2.411], [9.64, 4.894, 0.358], [12.936, 11.488, 7.472], [13.625, 6.871, 9.777], [0.921, 7.116, 0.222], [3.298, 5.002, 13.272], [8.858, 0.578, 5.565], [11.989, 10.082, 4.328], [2.226, 1.345, 4.452], [14.249, 2.451, 3.409]]}}, "structure_relaxed_by_dft": {"cubic_cell_side_angstrom": 14.61, "positions_angstrom": {"Se": [[1.51, 0.52, 14.431], [13.704, 8.417, 4.193], [8.215, 6.804, 7.983], [6.984, 13.704, 13.532], [6.575, 9.173, 14.087], [3.53, 9.687, 8.855], [4.267, 2.203, 5.173], [10.49, 2.715, 11.25], [5.775, 8.807, 8.662], [14.431, 9.87, 8.035], [14.309, 2.879, 11.608], [10.334, 7.553, 8.657], [4.398, 5.862, 9.897], [1.106, 14.089, 12.356], [3.833, 11.824, 9.692], [3.811, 11.639, 12.032], [8.59, 5.83, 11.522], [10.923, 10.964, 8.408], [5.742, 10.172, 5.387], [13.464, 7.914, 0.355], [12.095, 13.069, 13.67], [1.111, 5.152, 13.824], [7.429, 0.833, 3.936], [10.08, 9.923, 12.676], [11.893, 4.0, 0.191], [14.006, 1.489, 0.142], [9.564, 14.314, 1.443], [13.576, 13.435, 8.726], [13.522, 5.782, 7.848], [12.47, 1.475, 11.281], [4.583, 9.602, 2.261], [10.668, 0.272, 14.09], [9.237, 12.945, 5.876], [10.221, 9.325, 5.368], [0.762, 2.713, 9.494], [1.887, 7.118, 2.374], [13.257, 9.098, 9.967], [0.334, 1.677, 5.493], [11.933, 10.711, 2.183], [7.315, 10.867, 3.813], [11.12, 11.879, 11.912], [4.083, 7.207, 5.513], [10.169, 6.14, 2.288], [4.609, 5.044, 0.72], [8.057, 12.656, 0.714], [5.646, 6.13, 4.123], [2.356, 13.721, 4.257], [4.819, 14.336, 14.195], [10.931, 1.469, 4.893], [8.864, 5.505, 6.048], [12.328, 6.305, 11.597], [8.342, 3.209, 0.63], [9.977, 3.29, 3.641], [13.155, 0.905, 2.277], [2.164, 5.859, 5.464], [13.563, 4.613, 3.57], [0.979, 10.794, 1.952], [7.713, 9.901, 12.229], [5.051, 1.452, 1.167], [8.77, 9.077, 3.523], [1.249, 6.428, 10.342], [3.669, 3.013, 12.516], [1.881, 2.632, 2.482], [8.384, 1.643, 7.555], [5.22, 10.965, 0.474], [2.448, 8.643, 13.877], [1.535, 11.808, 12.616], [13.045, 12.01, 5.352], [4.585, 13.484, 3.492], [4.802, 2.389, 8.926], [6.812, 4.599, 5.488], [9.259, 6.718, 13.601], [7.174, 3.139, 13.164], [6.061, 4.349, 9.243], [6.803, 10.518, 7.512], [5.583, 13.677, 6.98], [4.56, 6.643, 12.112], [5.936, 0.836, 10.284], [10.512, 3.901, 9.207], [11.634, 0.077, 8.146], [8.342, 13.062, 9.535], [2.514, 4.39, 7.285]], "Si": [[10.507, 5.928, 10.273], [5.502, 0.273, 5.042], [13.789, 9.37, 2.113], [0.821, 4.872, 8.73], [2.492, 9.15, 1.491], [10.049, 13.01, 8.003], [5.182, 3.121, 14.229], [7.046, 0.019, 8.472], [11.619, 4.35, 2.44], [9.797, 4.966, 0.328], [12.975, 11.559, 7.574], [13.698, 6.887, 9.847], [1.013, 7.151, 0.256], [3.394, 5.104, 13.388], [8.951, 0.565, 5.608], [12.153, 10.102, 4.373], [2.302, 1.381, 4.35], [14.413, 2.466, 3.398]]}}, "run_times": ["melt and quench on a learned NEP in LAMMPS, and an anneal on PET-MAD-S 1.6, 6 runs (100 atoms): 1,277 to 1,557 s each on 4 vCPUs (AMD EPYC).", "r²SCAN+rVV10 relaxation in VASP, 6 runs (100 atoms): 349 to 2,052 s each on 16 vCPUs (AMD EPYC, Intel Xeon).", "r²SCAN response to a field in VASP, 4 runs (100 atoms): 1,764 to 2,691 s each on 16 vCPUs (AMD EPYC).", "r²SCAN+rVV10 force constants in VASP, 4 runs (100 atoms): 453 to 667 s each on 16 vCPUs (AMD EPYC, Intel Xeon).", "r²SCAN+rVV10 elastic constants in VASP, 6 runs (100 atoms): 716 to 1,520 s each on 16 vCPUs (AMD EPYC).", "HSE06 levels in VASP, 4 runs (100 atoms): 195 to 295 s each on 16 vCPUs (AMD EPYC).", "r²SCAN optical spectrum in VASP, 4 runs (100 atoms): 417 to 703 s each on 16 vCPUs (AMD EPYC)."]}